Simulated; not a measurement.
{"formula": "Rb2CdCl4", "space_group": "I4/mmm", "property": "point defect", "of": {"defect": "Cd on Rb's site"}, "method": {"name": "HSE06 supercell at one k-point, with the atoms held where r²SCAN+rVV10 left them after a search in PBEsol, and corrected for its size", "program": "VASP 6.6.1, with our DFT code for the band gap and the permittivities, and pydefect 0.10.1 for the correction"}, "notes": ["Charges from +1 to −1 were calculated, in a supercell of 56 atoms whose images lie 10.3 Å apart. There, at one mean-value k-point, away from Γ, VASP relaxed twelve defect structures with PBEsol, and then, with r²SCAN+rVV10, the best at each charge that the defect held. A relaxation stops, often at its first step in the second functional, once it is predicted to gain under 4 meV more in the first or 8 meV in the second, and that gain is counted. One that runs out of steps may have up to 50 meV left. The size correction (after Kumagai and Oba) uses a static permittivity of 5.1 to 11.2 by axis.", "Only the nearest neighbours are listed, so longer bonds may be left out.", "The remaining notes are on the crystal's structure and ground state.", "The gap of a halide in r²SCAN+rVV10 is typically 25 to 35% too narrow, by our tests."], "caution": "Some of these results are doubtful; see the notes after them.", "structure": {"cell": {"a": 5.17, "c": 16.116}, "sites": [["Rb", "4e", 0, 0, 0.3605], ["Cd", "2a", 0, 0, 0], ["Cl", "4c", 0, 0.5, 0], ["Cl", "4e", 0, 0, 0.1613]], "relaxed_in": "r²SCAN+rVV10", "starting_structure": "a calculated one from the Materials Project"}, "values": {"host_band_gap_eV": 4.58, "stable_charges": [1, -1], "transition_levels": [{"charges": "+1/-1", "above_valence_band_eV": 3.55, "below_conduction_band_eV": 1.03}]}, "ground_state": {"method": "r²SCAN+rVV10", "program": "our DFT code", "energy_above_hull_meV_per_atom": 16, "magnetic_order": "none"}, "notes_on_the_results": {"notes": ["VASP then ran HSE06 on three of the defect's structures and on the perfect cell, with the atoms held. Those are the states that were stable in r²SCAN or might become so, and the hybrid hasn't tested any other charge. The valence-band top is the perfect cell's highest level, moved by r²SCAN's step from its k-point to the true top, and the gap of 4.6 eV is HSE06's by our DFT code.", "As the Fermi level rises through the gap, the defect's charge goes from +1 to −1. (+1/−1) lies 3.55 eV above the valence-band top and 1.03 eV below the conduction-band bottom. It takes more than one electron at once (negative U), and there the charge 0 lies 0.22 eV higher.", "Counting from the valence-band top, the study from r²SCAN+rVV10's energies, in the same gap, has (+1/−1) at 3.45 eV.", "At a charge of +1, it has 5 Cl at 2.45 to 2.72 Å, where Rb had 9 Cl at 3.21 to 3.67 Å (of which 4 Cl are now 4.03 to 4.21 Å away), and lies 0.5 Å off the site, and one Cl atom has moved 1.3 Å towards the defect's site. At a charge of −1, it has 7 Cl at 3.19 to 3.81 Å, where Rb had 9 Cl at 3.21 to 3.67 Å (of which 2 Cl are now 4.13 Å away).", "HSE06 often makes so wide a gap too narrow, by a few tenths of an eV or, in the widest, by over 2 eV, so levels may lie further from one edge or both than is given, and one just inside the true gap may be missed.", "The remaining notes are on the crystal's structure and ground state.", "Learned potentials relaxed some other structures of this formula and put them higher, and DFT didn't calculate them, so one may still be lower."], "on_the_method": {"known_error": "This sort of defect wasn't checked systematically, but donors' levels deeper than 0.1 eV were 0.3 eV from measured ones on average, and anion vacancies' 0.5 eV."}}, "run_times": {"this_property": ["Our DFT code, r²SCAN single point, 2 runs (7 atoms): 6 s (75 k-points) and 11 s (200 k-points) on 4 vCPUs (AMD EPYC).", "Our DFT code, r²SCAN single point with band energies, 2 runs (7 atoms, 75 k-points): 8 s (bands at 14 k-points) and 11 s (bands at 50 k-points) on 4 vCPUs (AMD EPYC).", "Our DFT code, HSE06 single point with band energies (7 atoms, 32 k-points, bands at 2 k-points): 21 s on 16 vCPUs (AMD EPYC).", "Our DFT code, r²SCAN single point with band energies (7 atoms, 147 k-points, bands at 4 k-points): 11 s on 4 vCPUs (AMD EPYC).", "Our DFT code, r²SCAN DFPT Γ-point phonons, permittivity and Born charges with their ground state (7 atoms, 75 k-points, further k-points of its own for the field's response): 26 s on 16 vCPUs (AMD EPYC).", "pydefect, finite-size charge corrections, 13 runs: 2 to 3 s each on 4 vCPUs (AMD EPYC), summing to 28 s.", "Its runs, timed or not, include those on the perfect crystal, and the semilocal search for the defect's structures."]}}